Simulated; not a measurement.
{"formula": "CaSc5Ga6", "space_group": "C2/m", "property": "optical response and colour of a metal", "method": {"name": "r²SCAN", "program": "dft", "known_error": "In our tests on 21 metals, its reflectance near 633 nm missed the measured one by 4 percentage points in the median, but by 19 to 28 in copper, TiN and AuAl₂, and in an earlier test by 38 in VN."}, "notes": ["The spectrum is that of independent particles, without local fields or spin–orbit coupling. The free electrons' damping isn't calculated, but taken as 0.1 eV. The transitions between bands are smeared by 0.1 eV, and their lifetimes, which would smooth peaks and dips, are left out.", "A reflectance is a flat surface's at normal incidence, and the colour is that of its mirror reflection in daylight. They and ε are means over polarisations. The film is free-standing and has that mean ε, and the sunlight is AM1.5G. The sphere is far smaller than the wavelength, and a value for a range is a mean over photon energy.", "The lowest plasmon is taken as the first energy at which ε₁ rises through zero with an ε₂ under 2, or under 5 if that zero is sharp. The strongest peak of energy loss can lie far higher. Over 8 eV ε₁ often grazes zero, so the plasmon can be many eV wide, and another zero could have counted. Its energy hasn't been tested against measurement."], "values": {"unscreened_plasma_energy_of_free_electrons_eV": 3.36, "least_unscreened_plasma_energy_over_polarisations_eV": 3.24, "polarisation_of_plasmon_and_onset": "none, as they are those of the mean ε", "lowest_plasmon_eV": 14.02, "interband_onset_eV": null, "reflectance_percent": {"450 nm": 58, "550 nm": 55, "633 nm": 54, "650 nm": 54}, "permittivity_at_633_nm": {"ε1": 3.2, "ε2": 23}, "interband_ε2": {"0.5 eV": 30, "0.75 eV": 29, "1 eV": 31, "1.25 eV": 29, "1.5 eV": 28, "2 eV": 23, "3 eV": 15, "5 eV": 8.7}, "colour_CIELAB": {"L*": 79, "a*": -1, "b*": -2, "C*": 2}, "sunlight_absorbed_by_an_opaque_piece_percent": 44, "daylight_through_a_10_nm_film_percent": 19, "width_of_hyperbolic_range_eV": 0.0, "absorption_of_a_small_sphere_in_water_um2_per_um3": {"400 to 700 nm": 13, "700 to 1350 nm": 4.5}, "mean_interband_ε2_from_800_to_2500_nm": 29}, "structure": {"cell": {"a": 15.146, "b": 6.572, "c": 4.886, "beta": 107.21}, "sites": [["Ca", "2a", 0, 0, 0], ["Sc", "2b", 0, 0.5, 0], ["Sc", "4i", 0.1572, 0, 0.6237], ["Sc", "4i", 0.3308, 0, 0.3747], ["Ga", "4h", 0, 0.274, 0.5], ["Ga", "8j", 0.1754, 0.2617, 0.1268]], "relaxed_in": "r²SCAN", "starting_structure": "a calculated one from the Alexandria database"}, "ground_state": {"method": "r²SCAN", "program": "dft", "energy_above_hull_meV_per_atom": 69, "magnetic_order": "none"}, "notes_on_the_results": {"notes": ["The free electrons' plasma energy is 3.36 eV (3.4 at 49° from c, 3.4 along b and 3.2 at 32° from a). The mean ε₁ first rises through zero at 0.63 eV, but with an ε₂ of 33 that is too damped to count as a plasmon. The lowest zero that is sharp, or has little loss, is the plasmon at 14.02 eV.", "The mean ε₂ of the transitions between bands is already over 1 at 0.3 eV, the lowest energy that is looked at, so no onset is given. A clear window, in which it stays under 1 just above the plasmon, is looked for only where the plasmon lies under 5 eV.", "At 633 nm, depending on the polarisation, the reflectance runs from 52 to 55%, a contrast of 3 points.", "The absorption of a small sphere of it in water has no strong, clear peak between 0.5 and 5 eV, but rises to 60 μm² per μm³ by 5 eV. The sphere's plasmon needs ε₁ near −3.5 and a small ε₂.", "From 0.55 eV to 0.67 eV, ε₁ is negative for one polarisation and positive for another, and that is the widest of several such stretches. But to count as hyperbolic it has to be larger in size than ε₂ in both, and no such range is 0.05 eV wide. Within that stretch it comes nearest at 0.63 eV, where ε is −5.3 + 31i at 8° from c and 5.1 + 36i nearly perpendicular to the bc plane."]}, "run_times": {"this_property": ["r²SCAN single point with independent-particle optics (12 atoms, 243 k-points, 171 bands, k·p interpolation between the k-points): 64 s on 16 vCPUs (AMD EPYC)."]}}